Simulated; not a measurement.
{"formula": "Ca2Pd17", "space_group": "R-3m", "property": "electric field gradients and quadrupole couplings", "method": {"name": "r²SCAN", "program": "our DFT code", "known_error": "In our tests on 74 crystals, 83 quadrupole couplings of various elements lay typically 10% from the measured ones, and within 25% four times in five, though small ones can be far off."}, "notes": ["The gradients are for atoms at rest. Vzz is the tensor's principal value of largest size. A coupling is the size of eQVzz/h, for the isotope's tabulated quadrupole moment Q (Stone, IAEA, INDC(NDS)-0833, 2021). A site's number counts its element's sites in the structure's order.", "At Pd1, Pd2, Pd3 and Pd4, a coarser mesh of k-points may change the gradient by up to a quarter, or by 0.04 × 10²¹ V/m² where it is small."], "caution": "Some of these results are doubtful; see the notes after them.", "structure": {"cell": {"a": 9.094, "c": 13.39}, "sites": [["Ca", "6c", 0, 0, 0.3366], ["Pd", "6c", 0, 0, 0.0996], ["Pd", "9d", 0.5, 0, 0.5], ["Pd", "18f", 0.3023, 0, 0], ["Pd", "18h", 0.1646, 0.8354, 0.488]], "relaxed_in": "r²SCAN", "starting_structure": "a calculated one from the Alexandria database"}, "values": {"sites": {"Ca": {"Vzz_1e21_V_per_m2": 1.0, "asymmetry": 0.0, "Vzz_axis": "along c (towards a neighbouring Pd)", "isotope": "43Ca", "quadrupole_coupling_size_MHz": 0.984, "highest_NQR_line_MHz": 0.211}, "Pd1": {"Vzz_1e21_V_per_m2": -1.09, "asymmetry": 0.0, "isotope": "105Pd", "quadrupole_coupling_size_MHz": 17.4, "highest_NQR_line_MHz": 5.23}, "Pd2": {"Vzz_1e21_V_per_m2": -2.19, "asymmetry": 0.31, "isotope": "105Pd", "quadrupole_coupling_size_MHz": 35.0, "highest_NQR_line_MHz": 10.3}, "Pd3": {"Vzz_1e21_V_per_m2": 1.97, "asymmetry": 0.44, "isotope": "105Pd", "quadrupole_coupling_size_MHz": 31.4, "highest_NQR_line_MHz": 9.11}, "Pd4": {"Vzz_1e21_V_per_m2": -1.98, "asymmetry": 0.47, "isotope": "105Pd", "quadrupole_coupling_size_MHz": 31.6, "highest_NQR_line_MHz": 9.12}}}, "ground_state": {"method": "r²SCAN", "program": "our DFT code", "energy_above_hull_meV_per_atom": 33, "magnetic_order": "none"}, "notes_on_the_results": {"notes": ["The gradient at Pd1, Pd2, Pd3 and Pd4 is what is left of large parts that cancel. In our repeats of gradients over 0.3 × 10²¹ V/m² that passed our other checks, our DFT code's and VASP's sizes differed by over a quarter at 3 of 36 sites of Pd and 12 of 55 of Pt."]}, "run_times": {"this_property": ["Our DFT code, r²SCAN single point with electric field gradients, 2 runs (19 atoms): 11 s (7×7×7 k-mesh) and 38 s (9×9×9 k-mesh) on 16 vCPUs."]}}